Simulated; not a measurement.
{"formula": "Cu2Au4Zn", "space_group": "I4/mmm", "property": "Mössbauer parameters", "of": {"nucleus": "197Au"}, "method": {"name": "r²SCAN", "program": "dft", "known_error": "Those of linear gold(I) were 11 to 38% too small, and those of square-planar gold(III) up to 1.9 mm/s off, most of all where the measured one is near zero."}, "notes": ["Spin–orbit coupling is left out, which can move the gradients at and beside Au. In our tests it moved some heavy elements' by next to nothing, and Bi's in Bi₂Se₃ by over half."], "structure": {"cell": {"a": 6.415, "c": 5.553}, "sites": [["Cu", "4c", 0, 0.5, 0], ["Au", "8f", 0.25, 0.25, 0.25], ["Zn", "2a", 0, 0, 0]], "relaxed_in": "r²SCAN", "starting_structure": "a calculated one from the Alexandria database"}, "values": {"sites": {"Au": {"isomer_shift_mm_per_s": null, "quadrupole_splitting_mm_per_s": 1.93, "Vzz_1e21_V_per_m2": 17.4, "asymmetry": 0.5, "Vzz_axis": "at 41° to its shortest bond (to Zn)"}}}, "ground_state": {"method": "r²SCAN", "program": "dft", "energy_above_hull_meV_per_atom": 38, "magnetic_order": "none"}, "notes_on_the_results": {"notes": ["The parameters are for atoms at rest. Velocities are for the γ ray of 77.3 keV. The splitting has the sign of eQVzz, for the ground level's tabulated quadrupole moment Q of +547 mb (Stone, IAEA, INDC(NDS)-0833, 2021).", "At Au the isomer shift comes out as +1.95 mm/s.", "By Löwdin's projections in the DFT code, Au's d orbitals hold 9.77 electrons, and dxy + dx²−y² − (dxz + dyz)/2 − dz² is −0.04, with z along the axis of Vzz. These counts move charge from anions to cations, so they compare only between sites with like neighbours, and to about 0.03 electron. A positive imbalance makes Vzz more positive, but uneven p orbitals, which aren't counted, often outweigh it.", "The isomer shift is against a source in Pt, from the density at the nucleus by a straight line that is fitted to the measured shifts of 12 sites. It misses those by nearly a fifth of their range, so the shift isn't given as a value."]}, "run_times": {"this_property": ["r²SCAN single point with electric field gradients (7 atoms, 16×16×16 k-mesh): 77 s on 4 vCPUs (Intel Xeon).", "r²SCAN single point with electric field gradients on a coarser k-mesh as a check (7 atoms, 12×12×12 k-mesh): 28 s on 4 vCPUs (Intel Xeon).", "r²SCAN single point (7 atoms, 768 k-points): 22 s on 4 vCPUs (AMD EPYC).", "Together these used 8.5 vCPU-minutes."]}}